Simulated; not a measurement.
{"series": "recombinative desorption, as the site's atoms change (reaction: Cl* + H* → HCl(g); crystal: Ge; face: (110); cover of the other sites: H; site: two bonded surface atoms)", "what_changes": "the site's atoms", "about": "These values are gathered from the members' own records, and the series may have further members that aren't given here. A pair of members is compared in the methods that have both. The methods disagree on it if two put it in opposite orders, each by more than any stated margin, and it's otherwise too close to tell if one is within that margin. Signs are counted likewise. A percentage is null where the mean size is within the margin. Agreement between methods doesn't show that they're right.", "quantities": [{"quantity": "the barrier from the lowest earlier minimum on the surface to the saddle, in eV", "methods_and_checks": ["Plane-wave PAW DFT on slabs in the DFT code, with no zero-point terms. A learned potential proposed the structures, r²SCAN+rVV10 converged them, and any other method is a single point on those. This sort of step missed our check against measurements. Against 6 measured barriers to the desorption of H₂ from Si, Ge and diamond, and of HCl and HBr from Ge, with zero-point terms added and the lowest of our mechanisms for each, r²SCAN+rVV10 was off by 0.33 eV on average (15% of their mean size), and too high in 4. On the same structures the error was 0.34 eV (15%) in HSE06-D3(BJ), 0.43 eV (19%) in rev-vdW-DF2, 0.49 eV (21%) in RPBE. Of 8 differences over 0.3 eV between those cases, r²SCAN+rVV10 had the right sign in 8, and was off by 0.63 eV (39%) on average. Most of the references rest on desorption peaks with an assumed prefactor, and are uncertain by about 15%. The largest misses, on diamond, are each for one mechanism. RPBE has no dispersion term, so can put a state that dispersion binds, as it does a large adsorbed molecule, far too high. The methods' agreement is therefore also counted without it. A value “on a cluster” is a hybrid's on the slab, corrected to the named method on a cluster that is cut from it, and so isn't independent of that hybrid's."], "members": [{"member": "at two bonded surface atoms (Ge–Cl and Ge–H)", "r²SCAN+rVV10": 2.0, "CCSD(T) on a cluster": 2.21, "HSE06-D3(BJ)": 2.04, "rev-vdW-DF2": 1.74, "RPBE": 1.74, "ωB97M-V on a cluster": 2.22}, {"member": "at two bonded surface atoms (Ge–Cl and Sn–H)", "r²SCAN+rVV10": 1.75, "CCSD(T) on a cluster": 2.0, "HSE06-D3(BJ)": 1.85, "rev-vdW-DF2": 1.51, "RPBE": 1.54, "ωB97M-V on a cluster": 2.09}], "agreement": {"margin": 0.03, "all methods but CCSD(T) on a cluster and RPBE and ωB97M-V on a cluster": {"on_each_member's_sign": {"agree": 2, "disagree": 0}, "on_each_pair's_order": {"agree": 1, "disagree": 0}}, "all methods": {"on_each_member's_sign": {"agree": 2, "disagree": 0}, "on_each_pair's_order": {"agree": 1, "disagree": 0}}, "HSE06-D3(BJ) against r²SCAN+rVV10": {"on_each_member's_sign": {"agree": 2, "disagree": 0}, "on_each_pair's_order": {"agree": 1, "disagree": 0}, "mean_difference": 0.07, "mean_absolute_difference_as_percent_of_the_mean_size": 3.7, "mean_absolute_difference_in_changes_between_members_as_percent_of_their_mean_size": 24.0}, "rev-vdW-DF2 against r²SCAN+rVV10": {"on_each_member's_sign": {"agree": 2, "disagree": 0}, "on_each_pair's_order": {"agree": 1, "disagree": 0}, "mean_difference": -0.25, "mean_absolute_difference_as_percent_of_the_mean_size": 13.3, "mean_absolute_difference_in_changes_between_members_as_percent_of_their_mean_size": 8.0}, "CCSD(T) on a cluster against r²SCAN+rVV10": {"on_each_member's_sign": {"agree": 2, "disagree": 0}, "on_each_pair's_order": {"agree": 1, "disagree": 0}, "mean_difference": 0.23, "mean_absolute_difference_as_percent_of_the_mean_size": 12.3, "mean_absolute_difference_in_changes_between_members_as_percent_of_their_mean_size": 16.0}, "RPBE against r²SCAN+rVV10": {"on_each_member's_sign": {"agree": 2, "disagree": 0}, "on_each_pair's_order": {"agree": 1, "disagree": 0}, "mean_difference": -0.235, "mean_absolute_difference_as_percent_of_the_mean_size": 12.5, "mean_absolute_difference_in_changes_between_members_as_percent_of_their_mean_size": 20.0}, "ωB97M-V on a cluster against r²SCAN+rVV10": {"on_each_member's_sign": {"agree": 2, "disagree": 0}, "on_each_pair's_order": {"agree": 1, "disagree": 0}, "mean_difference": 0.28, "mean_absolute_difference_as_percent_of_the_mean_size": 14.9, "mean_absolute_difference_in_changes_between_members_as_percent_of_their_mean_size": 48.0}}}, {"quantity": "the largest rise on the whole way from the reactants to the products, any desorption included, in eV", "methods_and_checks": ["Plane-wave PAW DFT on slabs in the DFT code, with no zero-point terms. A learned potential proposed the structures, r²SCAN+rVV10 converged them, and any other method is a single point on those. This sort of step missed our check against measurements. Against 6 measured barriers to the desorption of H₂ from Si, Ge and diamond, and of HCl and HBr from Ge, with zero-point terms added and the lowest of our mechanisms for each, r²SCAN+rVV10 was off by 0.33 eV on average (15% of their mean size), and too high in 4. On the same structures the error was 0.34 eV (15%) in HSE06-D3(BJ), 0.43 eV (19%) in rev-vdW-DF2, 0.49 eV (21%) in RPBE. Of 8 differences over 0.3 eV between those cases, r²SCAN+rVV10 had the right sign in 8, and was off by 0.63 eV (39%) on average. Most of the references rest on desorption peaks with an assumed prefactor, and are uncertain by about 15%. The largest misses, on diamond, are each for one mechanism. RPBE has no dispersion term, so can put a state that dispersion binds, as it does a large adsorbed molecule, far too high. The methods' agreement is therefore also counted without it. A value “on a cluster” is a hybrid's on the slab, corrected to the named method on a cluster that is cut from it, and so isn't independent of that hybrid's."], "members": [{"member": "at two bonded surface atoms (Ge–Cl and Ge–H)", "r²SCAN+rVV10": 2.13, "CCSD(T) on a cluster": 2.21, "HSE06-D3(BJ)": 2.13, "rev-vdW-DF2": 1.74, "RPBE": 1.74, "ωB97M-V on a cluster": 2.22}, {"member": "at two bonded surface atoms (Ge–Cl and Sn–H)", "r²SCAN+rVV10": 1.75, "CCSD(T) on a cluster": 2.0, "HSE06-D3(BJ)": 1.85, "rev-vdW-DF2": 1.51, "RPBE": 1.54, "ωB97M-V on a cluster": 2.09}], "agreement": {"margin": 0.03, "all methods but CCSD(T) on a cluster and RPBE and ωB97M-V on a cluster": {"on_each_member's_sign": {"agree": 2, "disagree": 0}, "on_each_pair's_order": {"agree": 1, "disagree": 0}}, "all methods": {"on_each_member's_sign": {"agree": 2, "disagree": 0}, "on_each_pair's_order": {"agree": 1, "disagree": 0}}, "HSE06-D3(BJ) against r²SCAN+rVV10": {"on_each_member's_sign": {"agree": 2, "disagree": 0}, "on_each_pair's_order": {"agree": 1, "disagree": 0}, "mean_difference": 0.05, "mean_absolute_difference_as_percent_of_the_mean_size": 2.6, "mean_absolute_difference_in_changes_between_members_as_percent_of_their_mean_size": 26.3}, "rev-vdW-DF2 against r²SCAN+rVV10": {"on_each_member's_sign": {"agree": 2, "disagree": 0}, "on_each_pair's_order": {"agree": 1, "disagree": 0}, "mean_difference": -0.315, "mean_absolute_difference_as_percent_of_the_mean_size": 16.2, "mean_absolute_difference_in_changes_between_members_as_percent_of_their_mean_size": 39.5}, "CCSD(T) on a cluster against r²SCAN+rVV10": {"on_each_member's_sign": {"agree": 2, "disagree": 0}, "on_each_pair's_order": {"agree": 1, "disagree": 0}, "mean_difference": 0.165, "mean_absolute_difference_as_percent_of_the_mean_size": 8.5, "mean_absolute_difference_in_changes_between_members_as_percent_of_their_mean_size": 44.7}, "RPBE against r²SCAN+rVV10": {"on_each_member's_sign": {"agree": 2, "disagree": 0}, "on_each_pair's_order": {"agree": 1, "disagree": 0}, "mean_difference": -0.3, "mean_absolute_difference_as_percent_of_the_mean_size": 15.5, "mean_absolute_difference_in_changes_between_members_as_percent_of_their_mean_size": 47.4}, "ωB97M-V on a cluster against r²SCAN+rVV10": {"on_each_member's_sign": {"agree": 2, "disagree": 0}, "on_each_pair's_order": {"agree": 1, "disagree": 0}, "mean_difference": 0.215, "mean_absolute_difference_as_percent_of_the_mean_size": 11.1, "mean_absolute_difference_in_changes_between_members_as_percent_of_their_mean_size": 65.8}}}, {"quantity": "the reaction energy, in eV", "methods_and_checks": ["Plane-wave PAW DFT on slabs in the DFT code, with no zero-point terms. A learned potential proposed the structures, r²SCAN+rVV10 converged them, and any other method is a single point on those. This sort of step missed our check against measurements. Against 6 measured barriers to the desorption of H₂ from Si, Ge and diamond, and of HCl and HBr from Ge, with zero-point terms added and the lowest of our mechanisms for each, r²SCAN+rVV10 was off by 0.33 eV on average (15% of their mean size), and too high in 4. On the same structures the error was 0.34 eV (15%) in HSE06-D3(BJ), 0.43 eV (19%) in rev-vdW-DF2, 0.49 eV (21%) in RPBE. Of 8 differences over 0.3 eV between those cases, r²SCAN+rVV10 had the right sign in 8, and was off by 0.63 eV (39%) on average. Most of the references rest on desorption peaks with an assumed prefactor, and are uncertain by about 15%. The largest misses, on diamond, are each for one mechanism. RPBE has no dispersion term, so can put a state that dispersion binds, as it does a large adsorbed molecule, far too high. The methods' agreement is therefore also counted without it. A value “on a cluster” is a hybrid's on the slab, corrected to the named method on a cluster that is cut from it, and so isn't independent of that hybrid's."], "members": [{"member": "at two bonded surface atoms (Ge–Cl and Ge–H)", "r²SCAN+rVV10": 2.13, "CCSD(T) on a cluster": 2.13, "HSE06-D3(BJ)": 2.13, "rev-vdW-DF2": 1.72, "RPBE": 1.34, "ωB97M-V on a cluster": 2.19}, {"member": "at two bonded surface atoms (Ge–Cl and Sn–H)", "r²SCAN+rVV10": 1.67, "CCSD(T) on a cluster": 1.65, "HSE06-D3(BJ)": 1.69, "rev-vdW-DF2": 1.26, "RPBE": 0.86, "ωB97M-V on a cluster": 1.81}], "agreement": {"margin": 0.03, "all methods but CCSD(T) on a cluster and RPBE and ωB97M-V on a cluster": {"on_each_member's_sign": {"agree": 2, "disagree": 0}, "on_each_pair's_order": {"agree": 1, "disagree": 0}}, "all methods": {"on_each_member's_sign": {"agree": 2, "disagree": 0}, "on_each_pair's_order": {"agree": 1, "disagree": 0}}, "HSE06-D3(BJ) against r²SCAN+rVV10": {"on_each_member's_sign": {"agree": 2, "disagree": 0}, "on_each_pair's_order": {"agree": 1, "disagree": 0}, "mean_difference": 0.01, "mean_absolute_difference_as_percent_of_the_mean_size": 0.5, "mean_absolute_difference_in_changes_between_members_as_percent_of_their_mean_size": 4.3}, "rev-vdW-DF2 against r²SCAN+rVV10": {"on_each_member's_sign": {"agree": 2, "disagree": 0}, "on_each_pair's_order": {"agree": 1, "disagree": 0}, "mean_difference": -0.41, "mean_absolute_difference_as_percent_of_the_mean_size": 21.6, "mean_absolute_difference_in_changes_between_members_as_percent_of_their_mean_size": 0.0}, "CCSD(T) on a cluster against r²SCAN+rVV10": {"on_each_member's_sign": {"agree": 2, "disagree": 0}, "on_each_pair's_order": {"agree": 1, "disagree": 0}, "mean_difference": -0.01, "mean_absolute_difference_as_percent_of_the_mean_size": 0.5, "mean_absolute_difference_in_changes_between_members_as_percent_of_their_mean_size": 4.3}, "RPBE against r²SCAN+rVV10": {"on_each_member's_sign": {"agree": 2, "disagree": 0}, "on_each_pair's_order": {"agree": 1, "disagree": 0}, "mean_difference": -0.8, "mean_absolute_difference_as_percent_of_the_mean_size": 42.1, "mean_absolute_difference_in_changes_between_members_as_percent_of_their_mean_size": 4.3}, "ωB97M-V on a cluster against r²SCAN+rVV10": {"on_each_member's_sign": {"agree": 2, "disagree": 0}, "on_each_pair's_order": {"agree": 1, "disagree": 0}, "mean_difference": 0.1, "mean_absolute_difference_as_percent_of_the_mean_size": 5.3, "mean_absolute_difference_in_changes_between_members_as_percent_of_their_mean_size": 17.4}}}]}